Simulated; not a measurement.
{"what": "The passage of one Li atom through monolayer 1T-TiS₂ with one S vacancy in the upper face.", "series": ["Metals through monolayer 1T-TiS₂ with one S vacancy in the upper face (the metal changes)", "Li through openings in monolayer 1T-TiS₂ (the opening changes)", "Li through sheets with one chalcogen vacancy in the upper face (the sheet changes)"], "method": "Plane-wave PAW DFT in our DFT code, with a smooth cutoff about 360 eV, Gaussian smearing of 0.05 eV, a dipole correction and a search for lower electronic states at each minimum and top. Structures, and every value that names no other method, are from r²SCAN+rVV10 on a shifted 2×2 k-mesh, at its own lattice constant. The values of HSE06+rVV10, rev-vdW-DF2, RPBE are single points at those structures, and not their own minima or saddles. HSE06's rVV10 has our DFT code's own fitted damping. RPBE has no dispersion. Each value under energies includes the change that r²SCAN+rVV10 gave on a shifted 4×4 k-mesh. The periodic cell is neutral, with one guest, and the sheet free-standing, with no substrate, metal film or field. Energies are static, with no zero-point or thermal terms, and with collinear spin and no spin–orbit coupling.", "search": "The learned potential PET-MAD-S 1.6 proposed the structures: it dropped the atom on up to ten spots of each face (or of one, where they're alike) and put it at 16 random places in the sheet, all within 2.6 Å of the defect's middle, and relaxed 9 ways through, of which 1 had its minima relaxed in DFT. The minima and tops given here were then relaxed in r²SCAN+rVV10, with every atom free and the cell fixed, the tops by a climbing elastic band. The atom was also dropped into the widest channel in r²SCAN+rVV10 itself. The path is the lowest over all those hops, which may be joined through copies by symmetry. Hops that looked far lower than the highest weren't climbed. No path was tried on which the atom stays behind in place of one of the sheet's, so a lower route may exist.", "lab_check": "The barriers are unchecked, as we found no measured one for a metal's passage through a known opening. Against related measurements, mostly on supported sheets or bulk crystals, r²SCAN+rVV10 missed two of our marks. Taking a top under the free atom's energy plus 0.3 eV as passable, it gave 4 of 5 reported outcomes (3 of them inferred with DFT's help), but not the only one that was blocked, Au at bilayer silica. For K on graphene it gave a binding 46% (0.46 eV) stronger, and a height just over 7% lower, than those on graphite, against marks of 25% and 7%. It met our marks on 6 bond lengths in graphene's holes (1.2% off on average; 4 are EXAFS fits of N-doped carbon powders) and on adatoms' sites and magnetism (5 of 6 right, but not Co's site).", "known_errors": "The search can miss a lower path or minimum. A second one, with other random starts and twice the effort, moved 5 of 58 random cases' barriers by over 0.1 eV: one down by 0.4 eV (53%), and four up by 8 to 14%. Another learned potential led DFT to a barrier over 0.1 eV lower in 2 of 27 (by 4 to 5%), and to such a deeper minimum in 1 of 28 (by 7% of its binding). Cells about twice as large moved 10 barriers by 0.05 eV on average (1.5% of their mean, but 45% of the smallest), and their binding energies by up to 7%, though the cases that depend most on the k-mesh weren't among them. In 4 cases VASP, on the same structures, differed by up to 0.02 eV in the barrier (at most 8%) and up to 0.13 eV in the binding energy (29% of that one).", "definitions": "A minimum counts if the guest has pulled none of the sheet's atoms from its place and lies within 3.4 Å of the defect's axis, or else only where no other was found. A landing is the lowest such one that an atom dropped from that side relaxed into, which can lie within the sheet, or at which the proposed paths stopped at over 1.9 Å from the middle on that side, if the way from there has the same top. A barrier is the path's top over that landing, so it leaves out the energy to get away again afterwards. The binding energy is the free atom's and the empty sheet's, less that of the deepest minimum that counts, which needn't lie on the path. A height is over the sheet's middle plane, as that lies about the atom. The solid metal is bcc Li.", "empty_sheet": {"cell": "Ti16S31", "unstrained_lattice_constant_A": 3.411, "faces_are_alike": false, "widest_straight_channel_radius_to_the_nuclei_A": 1.9, "cell_moment_muB": {"r²SCAN+rVV10": 1.98, "HSE06+rVV10": 2.0, "rev-vdW-DF2": 1.12, "RPBE": 1.4}, "work_function_of_the_upper_face_eV": 5.68, "about": "This is the lowest form that was found from starts near the plain cut. One whose atoms have hopped to other sites could be lower.", "largest_move_as_the_opening_relaxed_A": 0.4}, "free_atom_moment_muB": {"r²SCAN+rVV10": 1.0, "HSE06+rVV10": 1.0, "rev-vdW-DF2": 1.0, "RPBE": 1.0}, "energies": {"barrier_from_above_eV": {"r²SCAN+rVV10": 2.21, "HSE06+rVV10": 2.05, "rev-vdW-DF2": 2.1, "RPBE": 2.15}, "barrier_from_below_eV": {"r²SCAN+rVV10": 2.17, "HSE06+rVV10": 2.01, "rev-vdW-DF2": 2.06, "RPBE": 2.11}, "binding_energy_eV": {"r²SCAN+rVV10": 3.48, "HSE06+rVV10": 3.5, "rev-vdW-DF2": 3.31, "RPBE": 3.1}, "top_over_the_free_atom_eV": {"r²SCAN+rVV10": -1.27, "HSE06+rVV10": -1.44, "rev-vdW-DF2": -1.2, "RPBE": -0.95}, "deepest_minimum_over_the_solid_metal_eV": {"r²SCAN+rVV10": -1.86}, "top_over_the_solid_metal_eV": {"r²SCAN+rVV10": 0.35}, "deepest_minimum_over_an_adatom_on_the_perfect_sheet_eV": {"r²SCAN+rVV10": 0.02, "HSE06+rVV10": -0.22, "rev-vdW-DF2": 0.09, "RPBE": 0.07}, "top_over_an_adatom_on_the_perfect_sheet_eV": {"r²SCAN+rVV10": 2.23, "HSE06+rVV10": 1.83, "rev-vdW-DF2": 2.19, "RPBE": 2.22}}, "agreement": {"barrier_from_above": "The 4 functionals span 0.16 eV (7% of r²SCAN+rVV10's value), and agree on the sign.", "binding_energy": "The 4 functionals span 0.40 eV (11% of r²SCAN+rVV10's value), and agree on the sign.", "top_over_the_free_atom": "The 4 functionals span 0.49 eV (39% of r²SCAN+rVV10's value), and agree on the sign."}, "rates": {"about": "log₁₀ of the passages a second of an atom at the upper landing, by Arrhenius's law with an assumed, and not calculated, attempt frequency of 10¹³ per second. It leaves out getting away on the far side, and the atom's leaving by easier ways.", "at_100_C": {"r²SCAN+rVV10": -16.8, "HSE06+rVV10": -14.7, "rev-vdW-DF2": -15.4, "RPBE": -16.0, "spread_in_decades": 2.2}, "at_400_C": {"r²SCAN+rVV10": -3.5, "HSE06+rVV10": -2.3, "rev-vdW-DF2": -2.7, "RPBE": -3.1, "spread_in_decades": 1.2}}, "landing_from_above": {"height_A": 2.79, "nearest_neighbours_A": {"S": [2.36, 2.37, 2.37]}, "guest_hirshfeld_moment_muB": 0.0, "guest_bader_charge_e": 0.91, "largest_move_of_a_sheet_atom_A": 0.08, "cell_moment_muB": {"r²SCAN+rVV10": 3.0, "HSE06+rVV10": 3.0, "rev-vdW-DF2": 2.24, "RPBE": 2.68}, "work_function_of_the_upper_face_eV": 5.08}, "landing_from_below": {"height_A": -2.67, "nearest_neighbours_A": {"S": [2.37, 2.37, 2.37]}, "guest_hirshfeld_moment_muB": 0.0, "guest_bader_charge_e": 0.91, "largest_move_of_a_sheet_atom_A": 0.08, "cell_moment_muB": {"r²SCAN+rVV10": 3.0, "HSE06+rVV10": 3.0, "rev-vdW-DF2": 2.29, "RPBE": 2.73}, "work_function_of_the_upper_face_eV": 5.69}, "top_of_the_path": {"height_A": -0.42, "nearest_neighbours_A": {"S": [2.15, 2.15, 2.15], "Ti": [2.48, 2.48, 2.48]}, "guest_hirshfeld_moment_muB": 0.01, "guest_bader_charge_e": 0.83, "largest_move_of_a_sheet_atom_A": 0.2, "cell_moment_muB": {"r²SCAN+rVV10": 3.0, "HSE06+rVV10": 3.0, "rev-vdW-DF2": 2.65, "RPBE": 2.91}, "work_function_of_the_upper_face_eV": 5.7, "energy_of_bending_the_sheet_alone_eV": 0.71}, "path": {"about": "From above to below, in r²SCAN+rVV10, without the finer mesh. Energies count from the landing from above, and the images' include the smearing's entropy.", "steps": [{"minimum_eV": 0.0, "height_A": 2.79, "nearest_neighbours_A": {"S": [2.36, 2.37, 2.37]}}, {"hop": "climbed", "top_eV": 0.19, "images_height_A": [2.79, 2.96, 2.94, 2.93, 2.88, 2.76, 2.93, 2.85], "images_eV": [0.01, 0.15, 0.09, 0.11, 0.14, 0.03, 0.19, 0.05], "images_cell_moment_muB": [3.0, 3.0, 3.0, 3.0, 3.0, 3.0, 3.0, 3.0], "its_dips_relaxed": [{"minimum_eV": 0.04, "height_A": 2.88, "nearest_neighbours_A": {"S": [2.41, 2.42, 2.43], "Ti": [2.93]}}, {"minimum_eV": 0.01, "height_A": 2.69, "nearest_neighbours_A": {"S": [2.37, 2.37, 2.37]}}]}, {"minimum_eV": 0.05, "height_A": 2.85, "nearest_neighbours_A": {"S": [2.4, 2.41, 2.41], "Ti": [2.96]}}, {"hop": "climbed", "top_eV": 2.21, "images_height_A": [2.85, 2.96, 2.6, 2.22, 1.68, 0.62, -0.42, -1.51, -2.67], "images_eV": [0.05, 0.27, 0.42, 0.67, 1.22, 1.78, 2.22, 1.2, 0.04], "images_cell_moment_muB": [3.0, 3.0, 3.0, 3.0, 3.0, 3.0, 3.0, 3.0, 3.0]}, {"minimum_eV": 0.04, "height_A": -2.67, "nearest_neighbours_A": {"S": [2.37, 2.37, 2.37]}}], "crosses_this_far_from_the_axis_A": 0.0}, "structures": {"about": "Cartesian positions in Å, from r²SCAN+rVV10, of the guest and of 24 of the sheet's atoms about its way.", "cell": [[13.645, 0.0, 0.0], [-6.822, 11.817, 0.0], [0.0, 0.0, 17.0]], "empty": ["Ti -1.99 1.11 -0.25", "S -1.68 -0.97 -1.39", "S -1.72 2.87 1.35", "S -3.55 2.06 -1.51", "Ti -0.02 -2.27 -0.25", "S 1.62 -2.92 1.35", "S 0.01 -4.10 -1.51", "Ti 2.00 1.15 -0.21", "S 3.35 0.04 1.37", "S 1.65 -0.95 -1.35", "Ti 0.01 3.92 -0.02", "S 1.71 2.89 1.37", "S 0.00 1.90 -1.35", "S -1.72 4.93 -1.38", "Ti 3.41 -1.94 -0.01", "S 3.41 -3.95 -1.38", "S 5.14 -0.98 -1.38", "S 3.56 2.05 -1.51", "S 1.72 4.94 -1.39", "S -3.34 0.03 1.36", "S -5.14 -0.99 -1.39", "Ti -3.42 -1.97 0.00", "S -1.64 -2.91 1.36", "S -3.42 -3.96 -1.38"], "landing_from_above": ["Li -3.41 1.97 2.71", "Ti -1.99 1.15 -0.23", "S -1.66 -0.96 -1.33", "S -1.69 2.89 1.38", "S -3.55 2.05 -1.52", "Ti 0.01 -2.30 -0.22", "S 1.64 -2.93 1.38", "S -0.01 -4.10 -1.51", "Ti 2.00 1.14 -0.21", "S 3.35 0.04 1.38", "S 1.66 -0.96 -1.35", "Ti 0.05 3.95 -0.02", "S 1.72 2.88 1.37", "S 0.00 1.91 -1.33", "S -1.70 4.94 -1.38", "Ti 3.38 -1.95 0.01", "S 3.43 -3.95 -1.38", "S 5.13 -0.99 -1.38", "S 3.55 2.06 -1.51", "S 1.72 4.94 -1.38", "S -3.35 0.02 1.38", "S -5.12 -1.00 -1.38", "Ti -3.40 -2.02 -0.02", "S -1.64 -2.93 1.37", "S -3.42 -3.96 -1.38"], "landing_from_below": ["Li 0.00 0.00 -2.72", "Ti -2.01 1.16 -0.20", "S -1.68 -0.97 -1.36", "S -1.70 2.89 1.37", "S -3.56 2.05 -1.51", "Ti 0.00 -2.32 -0.19", "S 1.65 -2.92 1.37", "S 0.00 -4.11 -1.51", "Ti 2.01 1.16 -0.19", "S 3.35 0.03 1.37", "S 1.68 -0.97 -1.36", "Ti 0.00 3.98 0.03", "S 1.70 2.89 1.37", "S 0.00 1.93 -1.36", "S -1.71 4.94 -1.39", "Ti 3.45 -1.99 0.03", "S 3.42 -3.95 -1.39", "S 5.13 -0.99 -1.39", "S 3.56 2.05 -1.51", "S 1.71 4.93 -1.39", "S -3.35 0.03 1.37", "S -5.13 -0.99 -1.39", "Ti -3.45 -1.99 0.03", "S -1.65 -2.92 1.37", "S -3.42 -3.95 -1.39"], "top_of_the_path": ["Li 0.00 0.00 -0.49", "Ti -2.14 1.24 -0.26", "S -1.71 -0.99 -1.34", "S -1.74 2.89 1.35", "S -3.65 2.11 -1.57", "Ti 0.00 -2.47 -0.26", "S 1.63 -2.95 1.35", "S 0.00 -4.22 -1.57", "Ti 2.14 1.23 -0.26", "S 3.37 0.06 1.35", "S 1.71 -0.99 -1.34", "Ti 0.00 3.98 0.04", "S 1.74 2.89 1.35", "S 0.00 1.98 -1.34", "S -1.70 4.96 -1.37", "Ti 3.45 -1.99 0.05", "S 3.44 -3.95 -1.37", "S 5.14 -1.00 -1.37", "S 3.65 2.11 -1.57", "S 1.71 4.96 -1.37", "S -3.37 0.06 1.35", "S -5.14 -1.00 -1.37", "Ti -3.45 -1.99 0.04", "S -1.63 -2.95 1.35", "S -3.44 -3.95 -1.37"]}, "run_times": ["relaxation with r²SCAN+rVV10 in our DFT code (3 atoms): 6 s on 8 vCPUs (AMD EPYC).", "starting structures, relaxed by the learned potential PET-MAD-S 1.6 (47 atoms): 35 s on 4 vCPUs (AMD EPYC).", "r²SCAN+rVV10 relaxations in our DFT code, with searches for lower electronic states, 25 runs (47 to 48 atoms): 149 to 463 s each on 16 vCPUs (AMD EPYC, AMD EPYC 9755, Intel Xeon).", "a search for resting places and paths, by the learned potential PET-MAD-S 1.6 (48 atoms): 317 s on 8 vCPUs (Intel Xeon).", "r²SCAN+rVV10 climbing elastic band in our DFT code, with a search for lower electronic states at its top, 2 runs (48 atoms): 1,188 to 1,636 s each on 16 vCPUs (Intel Xeon).", "single points in our DFT code, with searches for lower electronic states, by r²SCAN+rVV10, rev-vdW-DF2, RPBE, 5 runs (1 to 48 atoms): 30 to 1,500 s each on 16 vCPUs (AMD EPYC, Intel Xeon).", "HSE06+rVV10 single point in our DFT code, started from r²SCAN+rVV10's, with searches for lower electronic states, 3 runs (48 atoms): 34 to 40 s each on one H100.", "single points in our DFT code, with searches for lower electronic states, by r²SCAN+rVV10 (47 atoms): 246 s on 16 vCPUs (AMD EPYC).", "HSE06+rVV10 single point in our DFT code, started from r²SCAN+rVV10's, with searches for lower electronic states, 2 runs (1 to 47 atoms): 14 to 37 s each on one H200.", "r²SCAN+rVV10 relaxation of the solid metal in our DFT code (1 atoms): 14 s on 8 vCPUs (AMD EPYC)."]}